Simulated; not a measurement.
{"step": "Cu(dmap)2* → Cu(dmap)* + dmap*", "covered_by": "dmap*, 2 in the cell, or 1.1 a nm²", "abbreviations": {"dmap": "1-dimethylamino-2-propoxide, C5H12NO"}, "face": "θ-CuAl₂(001)", "about": "Part of a network of reactions for the thermal atomic layer deposition of CuAl2 on itself. The slab was cut from the crystal at rev-vdW-DF2's lattice (a = 6.044, c = 4.870 Å), and is 7.1 Å thick, with its lowest 55% of atoms held and Al outermost. In rev-vdW-DF2 it had the lowest surface energy of 29 endings of 9 low-index faces that aren't polar, each in its smallest cell, at chemical potentials midway between those of the film's equilibria with its two neighbouring solids. In rev-vdW-DF2's tests of this slab with Cl, CO and an adatom, a finer k-mesh than the energies' moved an energy of adsorption by up to 0.07 eV (5.8%), a wider cell (where the site was the same) by 0.02 eV (1.8%), and more held layers by 0.10 eV (8.0%), where the percentages are of those energies' mean size. The film is taken to be this form of the crystal, though it may grow in another, or be amorphous.", "method": "Plane-wave PAW DFT in our DFT code. rev-vdW-DF2 made the structures and vibrations, from starts that learned potentials proposed, and r²SCAN+rVV10, optB88-vdW and RPBE are single points on those structures. optB88-vdW is close kin to rev-vdW-DF2, so their agreement shows little. RPBE has no dispersion, so it binds large fragments too weakly, to the slab and to each other. A star marks what is adsorbed. Energies are electronic, with no zero-point energy unless they say so. PET-MAD ran with D3 dispersion. The slab is Al80Cu30, with its lowest 60 atoms held, in a cell of 1.83 nm² by 27.5 Å, with a dipole correction. Its k-mesh is 2×2 shifted for structures and 3×3 for energies, which are extrapolated from a Gaussian smearing of 0.2 eV. Each energy had a search for lower electronic states. rev-vdW-DF2's also tested for a magnet, and the other methods have spin only where it found one. In a bond or a structure the slab's atoms are marked (s) and the layer's (l), and z is from the slab's highest atom under the layer alone. Atoms count as bonded within 1.22 times the sum of their covalent radii plus 0.1 Å, and hollows of different stacking aren't told apart. Wavenumbers are with the slab held still, so by the reduced mass the stretch of a bond to one of its atoms is too low, by up to about half where that atom is much the lighter. The layer is held still too, so the stretch of a heavy atom's bond to one of its light atoms can be several times too low. The layer's copies are spectators, and whatever the equation names is added to them. Every structure has that same count, which stay whole on the slab but are arranged anew, and its energy is taken against the layer alone, as its own search arranged it, which needn't be the lowest way. What is added can squeeze the spectators into the rest of a small cell, which can cost more than on a wide face at this coverage. Only a metal atom that is added, bare or in a complex, may bond to spectators, and not if one of its ligands is their like. Any other bond to one counts as another species, and so as another step. Whether such a layer would form, or last at a process's temperature, isn't tested here. Each reactant and product is at its lowest found, in a cell of its own with the whole layer. But Cu(dmap)2* was sought by landing the free molecule, so a lower form may lie behind a barrier. A path may pass through such a form, and the values still count from the given one.", "the_layer_alone_in_rev-vdW-DF2": {"copies_by_their_bonds": {"N to 1 Al; O to 2 Al": 2}, "it_rebuilds_the_face": "It moves atoms of the slab by up to about 0.8 Å."}, "search": "The learned potential PET-MAD began 32 scans, tried tops in 64 further arrangements of the spectators, and refined the lowest. A further search put DFT's top on the clean face among the spectators. DFT tried only the lowest few paths, and a lower one may exist. Moves between sites, of the spectators too, are taken to be faster than the step.", "known_errors": ["Against 15 barriers of small molecules on Ru, Rh, Ir and NiAl, derived from measurements (three are those of functionals that match molecular beams, one of them RPBE), the mean absolute error was 0.41 eV (46% of the mean size) in rev-vdW-DF2, 0.50 (55%) in r²SCAN+rVV10, 0.35 (39%) in optB88-vdW and 0.16 (18%) in RPBE. On average rev-vdW-DF2 put the 7 from the gas 0.56 eV (77%) too low, the 5 splittings on the surface 0.29 eV (31%) too low and the 3 recombinations 0.28 eV (22%) too high. In rev-vdW-DF2, 29 differences between them of over 0.2 eV (0.87 on average) were 58% off, and 86% had the right sign. So rev-vdW-DF2 missed our pass mark (0.2 eV and 25%, with differences under 50% off and 85% right in sign). RPBE met it. Trends between faces are barely tested. No measured case had a halogen, a precursor or a large ligand, or was on Mo or a silicide.", "In all 26 whole reactions that were checked against tabulated enthalpies (of metal halides, carbonyls and RuO₄), all four methods put the way from the gaseous precursor to the film too far uphill, by a mean 1.6 to 1.9 eV a molecule (47% to 57% of the mean size). Their spread doesn't show this error, and how it's shared among the steps is unknown.", "That check is of clean faces. Among spectators only two values were checked, water's binding among O on Ru and CO's barrier to burning among O on Rh (with 0.44 of a layer, against the measured 0.5), and the mean absolute error was 0.18 eV (20% of the mean size) in rev-vdW-DF2, 0.33 (37%) in r²SCAN+rVV10, 0.18 (21%) in optB88-vdW and 0.27 (30%) in RPBE. These are too few for a pass.", "A lower arrangement may exist. A fragment that is no step's reactant has seldom had such a start.", "Of 161 random states and tops on covered faces, a search twice as long from another seed found one lower by over 0.1 eV for 29 (18%), by 1.12 eV at most, and only a higher one for 25. It found one for 1 of the 2 that had none.", "In 14 random cases with no spin in the narrower cells, VASP's r²SCAN+rVV10 gave the saddles' heights over their two ends within 0.008 eV of this program's on average (1.0% of their mean size), and 0.04 eV at worst."], "outcome": "The top is a saddle that was converged on DFT's forces, with a negative curvature along its mode. DFT relaxations from its two sides gave the structures before and after it. Those could stop at 0.05 eV/Å, so either may be a shelf and no true minimum.", "top_above_the_reactants_eV": {"covered": {"rev-vdW-DF2": 0.2, "r²SCAN+rVV10": 0.23, "optB88-vdW": 0.2, "RPBE": 0.16, "range": "0.07 eV, 35% of their mean size (0.03 eV without RPBE)"}, "clean": {"rev-vdW-DF2": 0.18, "r²SCAN+rVV10": 0.24, "optB88-vdW": 0.15, "RPBE": 0.06}}, "top_above_the_free_molecule_eV": {"covered": {"rev-vdW-DF2": -4.09, "r²SCAN+rVV10": -4.05, "optB88-vdW": -4.47, "RPBE": -1.56, "range": "2.91 eV, 82% of their mean size (0.42 eV without RPBE)", "signs": "agree"}, "clean": {"rev-vdW-DF2": -4.66, "r²SCAN+rVV10": -4.82, "optB88-vdW": -4.87, "RPBE": -2.59}}, "rise_of_the_top_from_the_clean_face_eV": {"rev-vdW-DF2": 0.57, "r²SCAN+rVV10": 0.77, "optB88-vdW": 0.4, "RPBE": 1.03, "range": "0.63 eV, 91% of their mean size (0.37 eV without RPBE)", "signs": "agree"}, "entrance": "PET-MAD pressed the molecule through the layer onto the slab and lifted it off in several ways, and DFT relaxed only the highest point of the lowest one or two, with the height of its centre held and springs that keep its bonds from stretching far, which can raise it. A point whose layer then moved by over 0.8 Å is passed over, so the easiest way in may be lower. It lay 4.5 Å from the slab, and at -0.28 eV against the free molecule in rev-vdW-DF2. So no clear barrier over the gas was seen, but the potential may hide one further in. The layer moved by up to 0.4 Å in that relaxation, so a point further in may lie higher.", "rates": {"about": "By transition-state theory, at kT/h over the highest in free energy of the top and the two sides, with no tunnelling, diffusion or count of equivalent paths. Where two fragments meet, a constant is per site, and is to be multiplied by both coverages. The adsorbate's atoms vibrate harmonically on a rigid slab, with imaginary modes and those under 50 cm⁻¹ raised to that, which understates the entropy of what is loosely bound. They leave out the layer's own vibrations and the entropy of its arrangements. The products apart have no energy here, so no rise to them is counted.", "°C": [200, 300, 400], "forward": {"rev-vdW-DF2_zero_point_change_to_the_top_eV": -0.01, "rev-vdW-DF2_prefactor_over_the_top_at_300_°C_per_s": "2.4e+12", "log10_rate_constant_per_s": {"rev-vdW-DF2": [10.4, 10.7, 11.0], "r²SCAN+rVV10": [10.0, 10.4, 10.7], "optB88-vdW": [10.3, 10.7, 11.0], "RPBE": [10.8, 11.1, 11.3], "range": [0.8, 0.7, 0.6], "range_without_RPBE": [0.4, 0.3, 0.3]}}, "from_the_gas": {"about": "Of an ideal gas that is trapped at every collision, and then either leaves or takes this step, on 15 sites a nm². It assumes a free way to where the path begins, which may be a ready hole in the layer, so the real chance may be orders of magnitude lower.", "collisions_per_site_and_s_at_10_Pa": [4900.0, 4500.0, 4100.0], "log10_chance_per_collision_if_the_way_in_is_free": {"rev-vdW-DF2": [0.0, 0.0, 0.0], "r²SCAN+rVV10": [0.0, 0.0, 0.0], "optB88-vdW": [0.0, 0.0, 0.0], "RPBE": [0.0, 0.0, 0.0], "range": [0.0, 0.0, 0.0], "range_without_RPBE": [0.0, 0.0, 0.0]}}}, "in_rev-vdW-DF2": {"apart": {"Cu(dmap)2*": "Cu to 3 Al; O to 1 Al (×2); N to 1 Al"}, "along_the_path": {"before": {"eV_against_the_top_on_the_structures_mesh": -0.19, "parting_Cu1–O8_Å": 2.2, "bonded": "Cu to 3 Al; O to 1 Al (×2); N to 1 Al"}, "top": {"eV_against_the_top_on_the_structures_mesh": 0.0, "parting_Cu1–O8_Å": 3.07, "bonded": "Cu to 3 Al; O to 1 Al (×2); N to 1 Al"}, "after": {"eV_against_the_top_on_the_structures_mesh": -0.57, "parting_Cu1–O8_Å": 4.66, "bonded": "Cu to 4 Al and 1 Cu; O to 1 Al (×2); N to 1 Al"}}, "at_the_top": {"bonds_to_the_slab_Å": {"Cu1–Al(s)": [2.26, 2.52, 2.98], "O8–Al(s)": [1.79], "N12–Al(s)": [2.26], "O27–Al(s)": [1.85]}, "own_bonds_Å": {"C2–C6": 1.53, "C6–O8": 1.4, "C6–C9": 1.55, "C9–N12": 1.5, "N12–C13": 1.48, "N12–C17": 1.48, "C21–C25": 1.52, "Cu1–O27": 2.11, "C25–O27": 1.41, "C25–C28": 1.53, "Cu1–N31": 2.11, "C28–N31": 1.48, "N31–C32": 1.47, "N31–C36": 1.47}, "bader_charge_e": -2.09, "bader_charges_e": {"Cu1": -0.27, "C2": 0.02, "C6": 0.58, "O8": -1.35, "C9": 0.25, "N12": -1.07, "C13": 0.28, "C17": 0.28, "C21": 0.01, "C25": 0.54, "O27": -1.29, "C28": 0.3, "N31": -0.94, "C32": 0.29, "C36": 0.31}, "work_function_eV": {"the_layer_alone": 2.5, "with_it": 2.04}, "wavenumbers_cm-1": "48i 60 63 74 82 91 94 106 126 135 147 151 163 171 191 213 219 227 247 250 262 266 274 277 290 307 328 340 350 403 412 448 454 458 470 508 515 543 565 806 824 852 858 892 896 930 958 976 995 1001 1013 1049 1055 1068 1071 1080 1086 1108 1109 1151 1154 1159 1176 1207 1232 1254 1260 1281 1285 1313 1327 1336 1338 1344 1364 1376 1384 1403 1403 1408 1419 1422 1425 1426 1429 1431 1434 1438 1441 1444 1445 1449 1451 2794 2807 2847 2854 2858 2864 2867 2885 2919 2932 2956 2970 2970 2978 2983 2984 2987 2988 2993 3007 3012 3017 3028 3043", "to_the_nearest_spectators_Å": ["H7–H(l) 2.08", "H26–H(l) 2.42"], "structure_Å": "Cu1 0.00 0.00 1.14; C2 3.64 0.42 4.11; H3 2.70 0.00 4.50; H4 4.45 0.17 4.81; H5 3.53 1.51 4.08; C6 3.92 -0.14 2.71; H7 4.94 0.19 2.40; O8 2.98 0.36 1.81; C9 3.92 -1.68 2.80; H10 3.97 -1.98 3.87; H11 2.96 -2.04 2.39; N12 5.02 -2.42 2.11; C13 4.91 -3.83 2.54; H14 5.05 -3.90 3.64; H15 5.68 -4.43 2.03; H16 3.93 -4.23 2.26; C17 6.35 -1.95 2.55; H18 6.55 -0.93 2.18; H19 7.12 -2.61 2.14; H20 6.41 -1.95 3.66; C21 0.45 -3.59 3.40; H22 -0.22 -3.98 4.18; H23 1.42 -3.34 3.87; H24 0.63 -4.37 2.65; C25 -0.14 -2.35 2.73; H26 -1.14 -2.63 2.30; O27 0.71 -1.90 1.69; C28 -0.30 -1.20 3.72; H29 0.70 -0.94 4.08; H30 -0.93 -1.49 4.59; N31 -0.87 0.01 3.06; C32 -2.34 -0.07 3.02; H33 -2.73 0.80 2.47; H34 -2.76 -0.08 4.05; H35 -2.66 -0.98 2.48; C36 -0.46 1.24 3.76; H37 -0.81 1.24 4.81; H38 0.63 1.33 3.73; H39 -0.90 2.10 3.24; Al(s) 0.28 1.39 -0.62; Al(s) 2.76 0.27 0.03; Al(s) 0.52 -2.10 -0.14; Al(s) 4.87 -2.09 -0.12; H(l) 5.17 2.25 2.52; H(l) -2.97 -4.20 2.16"}}, "notes": ["Cu(dmap)2* is bound differently on the clean face (Cu to 4 Al and 1 Cu; O to 1 Al; N to 1 Al; O to 2 Al), so the two faces' values are of unlike states.", "On the clean face, the Cu–O distance is already 2.28 Å in the minimum before the saddle, which is past what counts as a bond. ", "The two faces' tops are bound in unlike ways, so their difference includes a change of path."], "doubts": ["Some of these results are doubtful; see the notes after them."], "notes_on_the_results": {"doubts": ["Cu(dmap)2*, with the layer, moves an atom of the slab by about 0.76 Å, so it doesn't simply lie on the face as that was cut.", "Cu(dmap)2* on the clean face is 0.27 eV higher in rev-vdW-DF2 in the lowest pose found with no bond past the usual limit.", "The top, with the layer, moves an atom of the slab by about 0.79 Å, so it doesn't simply lie on the face as that was cut."]}, "run_times": ["a search for a fragment's layers with the learned potential PET-MAD (300 atoms): 11,188 s on 16 vCPUs (AMD EPYC).", "anneals by molecular dynamics, and relaxations with a learned potential, and not DFT (148 atoms): 99 s on one shared H100.", "relaxations with a learned potential, and not DFT (148 atoms): 2 s on one shared H100.", "rev-vdW-DF2 relaxation of a slab in our DFT code, 5 runs (148 atoms): 232 to 290 s each on 16 vCPUs (AMD EPYC).", "rev-vdW-DF2 single point on a slab in our DFT code, with a search for lower electronic states, 3 runs (148 to 187 atoms): 37 to 427 s each on 16 vCPUs (AMD EPYC, Intel Xeon).", "a search for a fragment's poses with the learned potential PET-MAD (149 atoms): 1,717 s on 16 vCPUs (AMD EPYC).", "a search for a step's saddles with the learned potential PET-MAD, 3 runs (149 to 187 atoms): 771 to 3,265 s each on 16 vCPUs (AMD EPYC).", "a search for a fragment's poses among spectators with the learned potential PET-MAD (187 atoms): 2,878 s on 16 vCPUs (Intel Xeon).", "rev-vdW-DF2 search for a saddle and its ends in our DFT code, with the learned potential PET-MAD choosing the steps, 2 runs (187 atoms): 996 to 1,825 s each on 16 vCPUs (AMD EPYC, Intel Xeon).", "r²SCAN+rVV10 single point on a slab in our DFT code, with a search for lower electronic states, 2 runs (148 to 187 atoms): 221 to 240 s each on 16 vCPUs (AMD EPYC).", "optB88-vdW single point on a slab in our DFT code, with a search for lower electronic states, 2 runs (148 to 187 atoms): 86 to 99 s each on 16 vCPUs (AMD EPYC).", "RPBE single point on a slab in our DFT code, with a search for lower electronic states, 2 runs (148 to 187 atoms): 79 to 94 s each on 16 vCPUs (AMD EPYC).", "rev-vdW-DF2 force constants of an adsorbate by finite differences in our DFT code, 7 runs (187 atoms): 845 to 1,886 s each on 16 vCPUs (AMD EPYC, Intel Xeon)."]}